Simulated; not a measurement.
{"fragment": "Zr(C2H4)Cl3", "formula": "ZrC2H4Cl3", "face": "D0₂₃-ZrAl₃(110)", "about": "Part of a network of reactions for the thermal atomic layer deposition of ZrAl3 on itself. The slab was cut from the crystal at rev-vdW-DF2's lattice (a = 4.007, c = 17.296 Å), and is 8.6 Å thick, with its lowest 57% of atoms held and Al outermost. In rev-vdW-DF2 it had the lowest surface energy of 26 endings of 5 low-index faces that aren't polar, each in its smallest cell, at chemical potentials midway between those of the film's equilibria with its two neighbouring solids. In rev-vdW-DF2's tests of this slab with Cl, CO and an adatom, a finer k-mesh than the energies' moved an energy of adsorption by up to 0.03 eV (1.9%), a wider cell (where the site was the same) by 0.01 eV (0.7%), and more held layers by 0.05 eV (3.6%), where the percentages are of those energies' mean size. The film is taken to be this form of the crystal, though it may grow in another, or be amorphous.", "method": "Plane-wave PAW DFT. rev-vdW-DF2 made the structures and vibrations, from starts that learned potentials proposed, and r²SCAN+rVV10, optB88-vdW and RPBE are single points on those structures. optB88-vdW is close kin to rev-vdW-DF2, so their agreement shows little, and RPBE has no dispersion, so it binds large fragments too weakly. A star marks what is adsorbed. Each fragment is alone in its cell on a clean face, where a film that grows is crowded and rough. Energies are electronic, with no zero-point energy unless they say so. The slab is Al66Zr18, with its lowest 48 atoms held, in a cell of 1.47 nm² by 25 Å, with a dipole correction. Its k-mesh is 2×2 shifted for structures and 3×3 shifted for energies, which are extrapolated from a Gaussian smearing of 0.2 eV. Each energy had a search for lower electronic states. rev-vdW-DF2's also tested for a magnet, and the other methods have spin only where it found one. Free molecules and solids were relaxed in rev-vdW-DF2 too, in cells and meshes of their own, and each method has one cutoff for them and the slab. Atoms count as bonded within 1.22 times the sum of their covalent radii plus 0.1 Å, and hollows of different stacking aren't told apart. Wavenumbers are with the slab held still, so by the reduced mass the stretch of a bond to one of its atoms is too low, by up to about half where that atom is much the lighter.", "search": "The learned potential PET-MAD relaxed 112 starts, which were made by docking it at random sites. It then tried 96 changes to the lowest. Another learned potential relaxed 144 more starts. DFT relaxed 5 of the proposed structures.", "known_errors": ["Against 9 binding energies of H, O and small molecules on Ru, Rh and Ir, derived from measurements, the mean absolute error was 0.33 eV (29% of the mean size) in rev-vdW-DF2, 0.49 (43%) in r²SCAN+rVV10, 0.33 (29%) in optB88-vdW and 0.29 (25%) in RPBE. In rev-vdW-DF2, all of them were too strong. RPBE's error is mostly that of NH₃ and two alkanes, which it binds too weakly or not at all. In rev-vdW-DF2, 7 differences between them of over 0.2 eV (0.61 on average) were 25% off, and 100% had the right sign. So rev-vdW-DF2 missed our pass mark (0.2 eV and 25%, with differences under 50% off and 85% right in sign). Trends between faces are barely tested. No measured case had a halogen, a precursor or a large ligand, or was on Mo or a compound.", "In all 26 whole reactions that were checked against tabulated enthalpies (of metal halides, carbonyls and RuO₄), all four methods put the way from the gaseous precursor to the film too far uphill, by a mean 1.6 to 1.9 eV a molecule (47% to 57% of the mean size). Their spread doesn't show this error, and how it's shared among the steps is unknown.", "A random 75 early fragments were searched again, about three times as hard and from another seed. In rev-vdW-DF2 that found a state over 0.1 eV lower (3% of a mean formation energy) in 6 of them, by at most 0.8 eV. The larger ones among them had had about 50 to 65 starts on PET-MAD, where later ones have 112."], "first_starts_that_became_something_else_on_PET-MAD": {"Zr(C2H4)Cl2* + Cl*": 4}, "formation_energy_eV": {"reaction": "Zr(solid) + 2 CH4(g) + 3 HCl(g) → Zr(C2H4)Cl3* + 3.5 H2(g)", "rev-vdW-DF2": -4.87, "r²SCAN+rVV10": -5.14, "optB88-vdW": -5.13, "RPBE": -3.21, "range": "1.93 eV, 42% of their mean size (0.27 eV without RPBE)", "signs": "agree"}, "in_rev-vdW-DF2": {"bonded": "Zr to 4 Al and 1 Zr; C to 1 Al (×2); Cl to 1 Al (×3)", "bonds_to_the_slab_Å": {"Zr1–Al(s)": [2.87, 3.11, 3.12, 3.22], "Zr1–Zr(s)": [3.0], "C2–Al(s)": [2.05], "C5–Al(s)": [2.12], "Cl8–Al(s)": [2.42], "Cl9–Al(s)": [2.51], "Cl10–Al(s)": [2.41]}, "own_bonds_Å": {"Zr1–C5": 2.52, "C2–C5": 1.54, "Zr1–H7": 2.25, "Zr1–Cl8": 2.56, "Zr1–Cl9": 2.48, "Zr1–Cl10": 2.53}, "bader_charge_e": -2.14, "bader_charges_e": {"Zr1": 1.47, "C2": -0.62, "C5": -0.69, "Cl8": -0.77, "Cl9": -0.74, "Cl10": -0.76}, "work_function_eV": {"clean": 4.21, "with_it": 4.25}, "d_band_centre_of_the_bonded_atoms_when_clean_eV": 1.24, "largest_move_of_a_slab_atom_Å": 0.18, "poses_and_their_eV_above_it_on_the_structures_mesh": [["Zr to 4 Al and 1 Zr; C to 1 Al (×2); Cl to 1 Al (×3)", 0.0], ["Zr to 4 Al and 1 Zr; C to 1 Al (×2); Cl to 1 Al (×3)", 0.19], ["Zr to 4 Al and 1 Zr; C to 1 Al; Cl to 1 Al (×3)", 0.3], ["Zr to 5 Al; C to 1 Al; Cl to 1 Al (×3)", 0.51], ["Zr to 5 Al; C to 1 Al (×2); Cl to 1 Al (×3)", 0.52]], "structure_Å": "Zr1 0.00 0.00 1.54; C2 1.03 3.49 1.95; H3 2.00 3.00 2.12; H4 0.92 4.28 2.72; C5 -0.12 2.47 2.05; H6 -1.06 2.96 2.36; H7 0.06 1.77 2.92; Cl8 0.06 -2.46 2.23; Cl9 2.40 0.05 2.18; Cl10 -2.38 0.07 2.39; Zr(s) -0.18 -0.09 -1.45; Al(s) -0.75 2.32 0.03; Al(s) -2.70 0.37 0.01; Al(s) 2.48 -0.60 -0.24; Al(s) 0.38 -2.71 -0.16; Al(s) 1.37 4.44 0.16"}, "run_times": ["a search for a fragment's poses with the learned potential PET-MAD (94 atoms): 1,093 s on 16 vCPUs (Intel Xeon).", "relaxations with a learned potential, and not DFT (94 atoms): 30 s on one shared H100.", "rev-vdW-DF2 relaxation of a slab, 6 runs (84 to 94 atoms): 34 to 252 s each on 16 vCPUs (AMD EPYC, Intel Xeon).", "rev-vdW-DF2 single point on a slab, with a search for lower electronic states, 3 runs (84 to 94 atoms): 63 to 316 s each on 16 vCPUs (AMD EPYC, Intel Xeon).", "r²SCAN+rVV10 single point on a slab, with a search for lower electronic states, 2 runs (84 to 94 atoms): 99 to 260 s each on 16 vCPUs (AMD EPYC, Intel Xeon).", "optB88-vdW single point on a slab, with a search for lower electronic states, 2 runs (84 to 94 atoms): 41 to 56 s each on 16 vCPUs (AMD EPYC).", "RPBE single point on a slab, with a search for lower electronic states, 2 runs (84 to 94 atoms): 31 to 37 s each on 16 vCPUs (AMD EPYC).", "rev-vdW-DF2 force constants of an adsorbate by finite differences in the DFT code, 2 runs (94 atoms): 418 to 691 s each on 16 vCPUs (Intel Xeon)."]}